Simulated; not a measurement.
{"formula": "BiCu2AlSe4", "space_group": "I-42m", "property": "refractive index and optical absorption", "method": {"name": "r²SCAN+rVV10 by independent particles, moved to HSE06's gap, without excitons, local fields, phonons or spin–orbit coupling", "program": "dft", "known_error": "In our tests on 54 crystals with direct gaps over 1.2 eV, it missed the refractive index measured below the gap by 3% on average, while Abbe numbers were about a quarter too high, and absorption near the edge was often only half the measured."}, "notes": ["The onsets share the error of HSE06's gap. In our tests on 56 compounds of Tl, Pb or Bi, HSE06 without spin–orbit coupling missed the measured gap by 0.5 eV on average, and was usually too wide.", "The remaining notes are on the crystal's structure and ground state.", "The ground state's two gaps alone don't show whether spin–orbit coupling has inverted the bands.", "r²SCAN+rVV10 puts Cu's and Ag's filled d levels too high, so such a compound's gap is typically 0.6 to 1.1 eV too narrow, and can close.", "With spin–orbit coupling a gap in r²SCAN+rVV10 is usually too narrow, unless the bands are inverted, so it needn't be nearer the real one than the gap without."], "caution": "Some of these results are doubtful; see the notes after them.", "values": {"refractive_index_at_long_wavelengths": 2.97, "electronic_permittivity": 8.82, "refractive_index_at_589_nm": 3.56, "refractive_index_at_589_nm_by_polarisation": {"across c": 3.72, "along c": 3.23}, "birefringence_at_long_wavelengths": 0.197, "birefringence_at_589_nm": 0.494, "abbe_number": null, "onset_of_direct_absorption_at_1_per_μm_eV": 1.71, "onset_above_band_gap_eV": 0.92, "onset_of_direct_absorption_at_10_per_μm_eV": 2.3, "direct_absorption_at_589_nm_per_μm": 5.4, "efficiency_of_an_ideal_solar_cell_0.5_μm_thick_by_direct_absorption_percent": 10.2}, "structure": {"cell": {"a": 5.896, "c": 11.106}, "sites": [["Bi", "2a", 0, 0, 0], ["Cu", "4d", 0, 0.5, 0.25], ["Al", "2b", 0, 0, 0.5], ["Se", "8i", 0.2176, 0.2176, 0.359]], "relaxed_in": "r²SCAN+rVV10", "starting_structure": "a calculated one from the Alexandria database"}, "ground_state": {"method": "r²SCAN+rVV10", "program": "dft", "energy_above_hull_meV_per_atom": 87, "magnetic_order": "none"}, "notes_on_the_results": {"notes": ["Every transition is moved up by 0.74 eV, which makes the least direct gap 1.46 eV, as in HSE06. The band gap in HSE06 is 0.79 eV, and without phonons nothing is absorbed between the two.", "The transition across r²SCAN+rVV10's least direct gap, at Γ, is forbidden or nearly so: its Kane energy 2|p|²/m is under 0.01 eV. The first transition at that point whose mean Kane energy is 1 eV or more lies 1.35 eV higher.", "The polarisations' onsets lie close together: their spread, from where one reaches 1 per μm to where all do, is 0.01 eV.", "Up to 8 eV, the mean ε₂, smoothed by 0.1 eV, has peaks of 6.7 at 2.5 eV, 9.5 at 3.0 eV, 10 at 5.7 eV and 6.8 at 7.6 eV.", "Light of 589 nm lies above the direct gap, so the index there is the real part of a complex one, which we haven't tested and which can change fast with the wavelength. The mean index doesn't rise from 656 nm to 486, where it is 3.44 and 3.35, so it has no Abbe number.", "Sunlight (AM1.5G) offers 55.3 mA/cm² above the band gap of 0.79 eV, of which a film 500 nm thick on a mirror, with no reflection at its front, absorbs 23.0 by direct transitions. With only the radiative loss of a perfect absorber with that gap, a film's efficiency would be 10.2%. With so indirect a gap a real film also absorbs with a phonon's help, as silicon does, and could be far more efficient. That is as uncertain as the absorption near the edge.", "The shift exceeds the gap that it corrects, so the strength of the absorption near the edge is uncertain. If p, d or f levels of Bi form a band edge, spin–orbit coupling mixes them, which can brighten a weak or forbidden transition, though not one that parity forbids.", "Spin–orbit coupling, which is left out, narrows the least direct gap by 0.39 eV, and may move the onsets by as much. The absorption at 589 nm could then be much stronger. A solar cell's efficiency could be far from this one."]}, "run_times": {"this_property": ["HSE06 single point with band energies (8 atoms, 75 k-points, bands at 4 k-points): 37 s on 16 vCPUs (AMD EPYC).", "HSE06 single point (8 atoms, 75 k-points): 38 s on 16 vCPUs (AMD EPYC).", "r²SCAN+rVV10 single point with independent-particle optics, 2 runs (8 atoms, 200 k-points): 34 s (1 k-point for the optics, 13 empty bands) and 6.0 min (36 empty bands, k·p interpolation between the k-points) on 4 vCPUs (AMD EPYC).", "Together these used 46 vCPU-minutes."]}}